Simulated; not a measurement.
{"formula": "TiPdSi", "space_group": "Pnma", "property": "relaxed structure and formation energy", "method": {"name": "r²SCAN", "program": "dft", "known_error": "On alloys and other crystals with few anions or none in our tests, it missed measured formation enthalpies by 0.05 eV per atom and volumes by 1.5% on average."}, "notes": ["A learned potential took the relaxation's first steps, and DFT finished it. No distortion of lower symmetry was looked for, except any that an order of spins or orbitals brings, so the crystal may be unstable against one.", "The hull is built from a list of measured and predicted phases of these elements, in the same method. Most of those were relaxed by a learned potential and then loosely by DFT, which in a few left the potential's cell as it was.", "In our tests the cohesive energies of 22 transition metals missed by 0.4 eV per atom on average, and a compound carries its elements' errors in proportion.", "The states at the Fermi level are averaged over about 0.1 eV."], "values": {"formation_energy_eV_per_atom": -0.869, "energy_above_hull_meV_per_atom": 0, "cohesive_energy_eV_per_atom": 5.35, "band_gap_eV": 0.0, "states_at_fermi_level_per_eV_per_atom": 0.13, "unenhanced_sommerfeld_coefficient_mJ_per_K2_per_mol_of_atoms": 0.32, "density_g_per_cm3": 6.87, "volume_Å3_per_atom": 14.7, "magnetic_order": "none", "dimensions_of_bonding": 3, "is_polar": false, "nearest_neighbours_Å": {"Pd–Si": 2.41, "Ti–Si": 2.63}, "neighbours": {"Ti": "5 Si (2 at 2.63, 1 at 2.65 and 2 at 2.75 Å), 6 Pd (4 at 2.92, 1 at 2.94 and 1 at 3.00 Å) and 4 Ti (2 at 3.24 and 2 at 3.35 Å)", "Pd": "4 Si (1 at 2.41, 2 at 2.42 and 1 at 2.52 Å), 2 Pd at 2.79 Å and 6 Ti (4 at 2.92, 1 at 2.94 and 1 at 3.00 Å) [distorted cuboctahedron]", "Si": "4 Pd (1 at 2.41, 2 at 2.42 and 1 at 2.52 Å) and 5 Ti (2 at 2.63, 1 at 2.65 and 2 at 2.75 Å)"}, "shortest_distances_of_other_pairs_Å": {"Si–Si": 3.66}, "lowest_mixture_of_other_formulas": [{"formula": "Ti2PdSi2", "space_group": "P4/mbm", "share_of_atoms": 0.741, "formation_energy_eV_per_atom": -0.806, "structure_is_from": "Alexandria"}, {"formula": "TiPd5Si", "space_group": "P4/mmm", "share_of_atoms": 0.259, "formation_energy_eV_per_atom": -0.693, "structure_is_from": "Alexandria"}], "energy_above_that_mixture_meV_per_atom": -92}, "structure": {"cell": {"a": 6.336, "b": 3.767, "c": 7.388}, "sites": [["Ti", "4c", 0.0293, 0.25, 0.1764], ["Pd", "4c", 0.1453, 0.25, 0.5623], ["Si", "4c", 0.2549, 0.25, 0.8741]], "relaxed_in": "r²SCAN", "before_relaxation": {"source": "a calculated one from the Materials Project", "space_group": "Pnma", "cell": {"a": 6.343, "b": 3.769, "c": 7.391}, "sites": [["Ti", "4c", 0.0293, 0.25, 0.1764], ["Pd", "4c", 0.1452, 0.25, 0.5624], ["Si", "4c", 0.2549, 0.25, 0.8741]]}}, "notes_on_the_results": {"notes": ["The formation energy is relative to ω-Ti (lower in r²SCAN than its usual form), fcc Pd (ferromagnetic in r²SCAN, unlike the real metal; the moments lower it by about 10 meV per atom) and diamond Si.", "Learned potentials relaxed some other structures of this formula and put them higher, and DFT didn't calculate them. The nearest is in space group F-43m, and is estimated to lie about 180 meV per atom higher.", "The relaxed crystal is itself among the listed phases, one from the Materials Project, and the Materials Project or the COD lists a sample in its space group.", "No lower state came from starting with parallel spins.", "It has no gap, as the valence and conduction bands overlap, by at least 0.21 eV."]}, "run_times": {"relaxation_and_ground_state": ["The learned potential PET-MAD, first guess at the structure, which DFT may not use (12 atoms): 11 s on 4 vCPUs (AMD EPYC).", "r²SCAN single point, 5 runs (12 atoms): from 10 s (200 k-points, light settings) to 48 s (200 k-points, spin-polarised, light settings) on 4 vCPUs, summing to 1.9 min.", "r²SCAN relaxation (12 atoms, 224 k-points, 6 steps): 95 s on 4 vCPUs (Intel Xeon 6975P-C).", "r²SCAN single point with band energies (12 atoms, 270 k-points, bands at 232 k-points): 4 s on one H100 GPU.", "r²SCAN single point with band energies (12 atoms, 270 k-points, bands at 707 k-points): 19 s on 16 vCPUs (AMD EPYC).", "r²SCAN single point with band energies, 2 runs (12 atoms, 270 k-points): 18 s (bands at 31 k-points) and 22 s (bands at 17 k-points) on 4 vCPUs (Intel Xeon).", "Together these used 22 vCPU-minutes and 4 s of an H100."]}}